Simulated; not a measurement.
{"formula": "SrLa2Si6", "space_group": "P6/mmm", "property": "orbital make-up of the electronic states", "method": {"name": "r²SCAN, with Löwdin's projections of the states", "program": "our DFT code", "known_error": "In our tests on 61 crystals, our DFT code and VASP agreed within 0.05 eV on a centre and 1 point on a share nine times in ten, but another choice of orbitals often changes a share by 10 to 60% of itself, and typically moves a centre by 0.1 eV, or by 0.3 for an early metal's d and 0.7 for a metal's p."}, "notes": ["Our DFT code projects the states on free atoms' orbitals, made orthogonal by Löwdin's method, and our own script averages over energy, so counts and shares are approximate.", "A shell's centre is the mean energy of the middle 80% of its filled states, over all its element's atoms, and its marks are the means around their 10% and 90% points. Its count includes its share of the bonds, so a formally empty shell has one too.", "Energies are from the Fermi level, and states are counted down to −12 eV, or −17 for La 5d and Si 3p. A shell may have gaps between its marks, so its centre is a mean and needn't be a level. Weight in a distant band can pull a mark far out, and the centre too.", "Densities of states are of both spins, and are converged to about 5%, except beside narrow peaks and in dips. Those at the Fermi level are averaged over about 0.1 eV, so beside a steep edge they take in its tail.", "The rest of the states lies in shells that aren't named, such as most elements' outer s, or in no orbital, as between the atoms. Most metals' empty p shells aren't projected on, so their neighbours' counts and shares take in part of that weight.", "The empty d shell of Sr is projected on for the shares, and not for the counts.", "The d shells of Sr and La are wide enough to take in part of the neighbours' states, so their weight in the filled states and at the Fermi level can be too high.", "The f shell of La is empty in the free atom, so its count is mixed in from other states, and its weight in the filled states and at the Fermi level depends much on the projection."], "values": {"filled_shells": {"La 5d": {"electrons_per_atom": 2.3, "centre_eV": -2.52, "lower_mark_eV": -8.3, "upper_mark_eV": -0.5}, "La 4f": {"electrons_per_atom": 0.2, "centre_eV": -1.27, "lower_mark_eV": -5.5, "upper_mark_eV": -0.1}, "Si 3p": {"electrons_per_atom": 2.9, "centre_eV": -3.86, "lower_mark_eV": -8.2, "upper_mark_eV": -1.1}}, "states_at_the_fermi_level_per_eV_per_atom": 0.6, "mean_states_per_eV_per_atom_in_ranges_from_the_fermi_level": {"−1.5 to 0 eV": 0.4, "−0.3 to 0 eV": 0.51, "0 to 0.3 eV": 0.63, "0 to 1.5 eV": 0.53}, "shares_at_the_fermi_level_percent": {"Si 3p": 41, "La 5d": 21, "La 4f": 9, "Sr 4d": 7, "the rest": 22}, "states_at_the_fermi_level_per_eV_per_atom_of_its_element": {"Sr 4d": 0.37, "La 5d": 0.57, "La 4f": 0.23, "Si 3p": 0.36}}, "structure": {"cell": {"a": 7.139, "c": 4.488}, "sites": [["Sr", "1a", 0, 0, 0], ["La", "2c", "1/3", "2/3", 0], ["Si", "6k", 0.3352, 0, 0.5]], "relaxed_in": "r²SCAN", "starting_structure": "a calculated one from the Alexandria database"}, "ground_state": {"method": "r²SCAN", "program": "our DFT code", "energy_above_hull_meV_per_atom": 50, "magnetic_order": "none"}, "notes_on_the_results": {"notes": ["Within 1.5 eV of the Fermi level the density of states, per eV and atom and averaged over about 0.1 eV, is highest (0.67) at +0.10 eV. Within 1.5 eV of the Fermi level it is lowest (0.29) at −1.10 eV."]}, "run_times": {"this_property": ["Our DFT code, r²SCAN single point with density of states, 2 runs (9 atoms, 288 k-points, 1,815-point k-mesh for the density of states): 8 to 9 s each on 16 vCPUs (AMD EPYC).", "Of these, the runs added for the analysis of the shells (methods run: r²SCAN) used 2.4 vCPU-minutes.", "Of these, the runs added for the analysis of the Fermi level (methods run: r²SCAN) used 2.1 vCPU-minutes.", "A calculation may also rest on runs that weren't added for it."]}}